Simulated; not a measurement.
{"formula": "K3P6N11", "space_group": "P4_132", "property": "point defect", "of": {"defect": "Si on N's site", "site": ["N", "12d", 0.125, 0.1976, 0.4476]}, "method": {"name": "r²SCAN supercell at one k-point, searched from several starting structures in PBEsol, corrected for its size, and set against HSE06's band edges", "program": "VASP 6.6.1, with our DFT code for the band edges and the permittivity, and pydefect 0.10.1 for the correction", "known_error": "Twenty-four acceptors' levels were 0.26 eV from measured ones on average, and mostly too deep; formation energies were 0.5 eV off for Schottky and Frenkel pairs, nearly all in halides, and a like calculation of neutral oxygen vacancies was 0.8 eV off."}, "notes": ["Charges from +3 to −1 were calculated, in a supercell of 80 atoms whose images lie 10.4 Å apart. There, at one mean-value k-point, away from Γ, VASP relaxed 19 defect structures with PBEsol, and then, with r²SCAN, the best at each charge that the defect held. A relaxation stops, often at its first step in the second functional, once it is predicted to gain under 4 meV more in the first or 8 meV in the second, and that gain is counted. One that runs out of steps may have up to 50 meV left. The size correction (after Kumagai and Oba) uses a static permittivity of 8.5. Of three sites it is on the one that is lowest at a charge of −1, by 1.18 and 2.33 eV in PBEsol. Its other charges were started only there, and on another site its levels may differ.", "The remaining notes are on the crystal's structure and ground state.", "The gap in r²SCAN is typically 20 to 30% too narrow, by our tests."], "caution": "Some of these results are doubtful; see the notes after them.", "structure": {"cell": {"a": 10.409}, "sites": [["K", "4a", 0.375, 0.375, 0.375], ["K", "8c", 0.7506, 0.7506, 0.7506], ["P", "24e", 0.0334, 0.8221, 0.5516], ["N", "8c", 0.2037, 0.2037, 0.2037], ["N", "12d", 0.125, 0.1976, 0.4476], ["N", "24e", 0.0139, 0.3556, 0.2791]], "relaxed_in": "r²SCAN", "starting_structure": "a calculated one from the Materials Project"}, "values": {"host_band_gap_eV": 5.39, "stable_charges": [2, 1, 0, -1], "transition_levels": [{"charges": "+2/+1", "above_valence_band_eV": 0.27, "below_conduction_band_eV": 5.12}, {"charges": "+1/0", "above_valence_band_eV": 1.07, "below_conduction_band_eV": 4.32}, {"charges": "0/-1", "above_valence_band_eV": 2.81, "below_conduction_band_eV": 2.59}], "formation_energy_with_fermi_level_at_valence_band_top_eV": {"+3": 3.51, "+2": 3.47, "+1": 3.74, "0": 4.82, "-1": 7.62}, "formation_energy_with_fermi_level_in_mid_gap_eV": 4.82, "growth_for_these_energies": {"chemical_potentials_from_elements_at_0_K_eV": {"Si": -1.71, "N": -0.96}, "in_equilibrium_with": ["solid K₃P₇ (structure by analogy)", "solid K₂P₃ from the Materials Project", "solid Si₃N₄ from the Materials Project"]}, "unpaired_electrons": {"+2": 1, "+1": 0, "0": 1, "-1": 0}, "capture_of_a_carrier": {"charge_before": -1, "captures": "hole", "zero_phonon_line_eV": 2.8, "relaxation_energy_eV": 0.7, "mean_phonon_energy_meV": 89, "huang_rhys_factor": 7.9, "classical_barrier_to_nonradiative_capture_eV": 1.57, "emission_peak_if_radiative_eV": 2.1, "emission_width_at_300_K_eV": 0.61}}, "ground_state": {"method": "r²SCAN", "program": "our DFT code", "energy_above_hull_meV_per_atom": 0, "magnetic_order": "none"}, "notes_on_the_results": {"notes": ["Aligned by the mean electrostatic potential, HSE06's valence-band top lies 0.64 eV below r²SCAN's, and its conduction-band bottom 0.17 eV above r²SCAN's, whose gap is 4.58 eV with the supercell's settings. Unless it is said below, a deep level stays put while those edges move, so its depth changes by that edge's shift.", "At a charge of −1, it has 2 P at 2.16 Å and 2 K at 3.07 Å, where N had 2 P at 1.63 Å, and lies 0.7 Å off the site. At a charge of 0, with one unpaired electron and 59% of the atoms' spin on one Si, it has 2 P at 2.18 to 2.22 Å and 1 K at 3.13 Å, where N had 2 P at 1.63 Å, and lies 0.7 Å off the site. At a charge of +1, it has 2 P at 2.14 to 2.23 Å and 1 N at 2.25 Å, where N had 2 P at 1.63 Å, and lies 0.9 Å off the site, and one K atom has moved 0.9 Å away from the defect's site. At a charge of +2, with one unpaired electron and 69% of the atoms' spin on three N and one Si, it has 3 P at 2.19 to 3.12 Å, 1 N at 2.20 Å and 1 K at 3.14 Å, where N had 3 P at 1.63 to 3.30 Å and 1 K at 3.28 Å, and lies 1.0 Å off the site, and one K atom has moved 1.0 Å away from the defect's site.", "At a charge of +3 it or the atoms near it can rearrange, but the best such structure that was found misses being stable by 0.04 eV where it comes nearest: it has 1 N at 1.81 Å and 1 P at 2.19 Å, where N had 2 P at 1.63 Å (of which 1 P is now 3.26 Å away), and lies 1.5 Å off the site, and one K atom has moved 1.1 Å away from the defect's site.", "By these energies the crystal can't form from N₂ at 1000 K and 1 bar (−1.03 eV for N), so the growth that needs the least of that gas is taken, whether or not it is the best.", "At a charge of −1 the defect can capture a hole from the valence-band top, which frees 2.80 eV. The atoms then move, by 1.6 amu^½ Å in mass-weighted distance, and give 0.70 eV to phonons, so the emission peaks at 2.10 eV. Of that relaxation, 0.35 eV is the correction for the cell's size, mostly for the ions' polarisation beyond it. The motion and its forces are only those within the cell. By the forces that set off that motion, the phonons' mean energy is 89 meV, and so the Huang–Rhys factor is 7.9. That makes the band 0.59 eV wide at half its height in the cold, and 0.61 eV at 300 K. The two states' parabolas cross 1.6 eV up, which is the classical barrier to capture without light. Any error in HSE06's gap passes into these energies. Stiff modes rule the phonons' mean energy, so the Huang–Rhys factor is a lower bound. The hole is taken from its band's edge, though by this method it first traps itself in this crystal, by 0.32 eV, which would lower the zero-phonon line by as much. In our tests in GaN, this method's emission peaks were 0.15 to 0.9 eV too low.", "That near the valence-band top, and at so high a charge, (+2/+1) may not lie in the gap at all, given the error of the correction for the cell's size.", "The size correction reaches 2.3 eV, so the energy at a charge of +3 is less sure. The level (+2/+1) lies inside r²SCAN's own valence band, and would leave the gap if it moved with that edge to HSE06's. By this method, the last hole at a charge of +2 is bound hardly more deeply, if at all, than one that traps itself in the perfect crystal, which gains 0.32 eV with its self-interaction avoided. So it may belong or pass to the host, and that charge may not be stable. Only the nearest neighbours are listed, so longer bonds may be left out. HSE06 often makes so wide a gap too narrow, by a few tenths of an eV or, in the widest, by over 2 eV, so levels may lie further from one edge or both than is given, and one just inside the true gap may be missed. The edges' error also passes into the formation energies of charged states, and of those with a shallow or localised carrier."]}, "run_times": {"this_property": ["Our DFT code, r²SCAN single point (80 atoms, 3×3×3 k-mesh): 14 s on 16 vCPUs (Intel Xeon).", "Our DFT code, HSE06 single point (80 atoms, 4 k-points): 1.7 min on 32 vCPUs (Intel Xeon).", "Our DFT code, r²SCAN single point with band energies (80 atoms, 3×3×3 k-mesh, bands at 4 k-points): 13 s on 16 vCPUs (AMD EPYC).", "Our DFT code, r²SCAN DFPT Γ-point phonons, permittivity and Born charges with their ground state (80 atoms, 3×3×3 k-mesh, further k-points of its own for the field's response): 4.7 min on 16 vCPUs (AMD EPYC).", "pydefect, finite-size charge corrections, 22 runs: 2 to 4 s each on 4 vCPUs, summing to 51 s.", "Its runs, timed or not, include those on the perfect crystal, and any on an element, but not those behind its hull of competing phases."]}}